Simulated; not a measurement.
{"material": "amorphous SiO₂/largely crystalline HfO₂ with an oxide layer of 75% Nb and 25% Ba", "family": "dipole layers between amorphous silica and largely crystalline hafnia", "design": {"dopant": "Nb", "codopant": "Ba", "share": 25}, "added_cations_1e14_per_cm2": {"Ba": 1.81, "Nb": 5.44}, "method": "Learned potentials made this structure. NEP89 quenched the two films, and PET-MAD relaxed them, and then, with every mass set to 25 u, melted the middle of the stack at 5000 K, held it at 3200 K for 4.5 ps, cooled it to 1400 K in 9 ps and then to 100 K, and relaxed it. r²SCAN at 500 eV (PAW, Γ point, dipole correction) then relaxed it for up to 12 steps, towards 0.12 eV/Å. Atoms tagged 0 stayed where the potentials put them, and those tagged 2 moved as one body. The undoped stacks' and crystalline oxides' values were calculated beforehand in the DFT code, with the same PAW files. A threshold shift is the vacuum step of a blank, which is the same stack with a layer of HfO₂, less this stack's.", "check_against_measurements": "This method missed its check: for six elements, differences between mean shifts were 0.32 V off, where 0.25 was allowed and predicting no change gives 0.44. That supports a large change's direction, and not its size. The other quantities are unchecked. No measured shift was compared for Ba. No measured shift was compared for Nb.", "limits": "There is no silicon channel, gate metal or fixed charge, and the layer was put at the interface by hand. The potentials have no explicit long-range electrostatics. PET-MAD's energies favour large dipoles more than r²SCAN's do, so it probably exaggerates differences between layers. The slab's free faces can set its gap. The melt's height is fixed by an assumed volume for each oxide, which the added thickness mostly repeats.", "note": "This is one small glass. Its step scatters from glass to glass by 0.6 to 1.2 V, depending on the layer, so only the mean of many is a prediction. A state's shares are as the DFT code divides it among the atoms, and another division would give other shares.", "zero_of_the_shifts": "The blank only adds HfO₂ to HfO₂, which should shift nothing, yet its vacuum step lies 0.26 ± 0.05 V from that of the stack with no layer, for an unknown cause. So the zero of these shifts is unsure by about that much, and those from the blank were mostly more negative than the measured ones.", "threshold_shift_of_all_cells_V": {"mean": -0.672, "standard_error": 0.066, "cells": 127, "mean_from_the_stack_with_no_layer": -0.406}, "r2SCAN": {"vacuum_step_hafnia_less_silica_eV": -1.298, "slab_gap_eV": 2.994, "highest_filled_state_shares": {"O": 0.93, "Si": 0.04, "Hf": 0.0, "Nb": 0.0, "Ba": 0.03}, "lowest_empty_state_shares": {"O": 0.32, "Si": 0.0, "Hf": 0.03, "Nb": 0.64, "Ba": 0.0}, "threshold_shift_V": 0.844, "largest_force_left_eV_per_angstrom": 0.096, "dopants": {"Ba": {"effective_coordination_number": 5.68, "oxygen_bond_angstrom": 2.705, "share_of_its_oxygens_on_Si": 0.54, "share_of_its_oxygens_on_Hf": 0.23}, "Nb": {"effective_coordination_number": 5.02, "oxygen_bond_angstrom": 1.936, "share_of_its_oxygens_on_Si": 0.26, "share_of_its_oxygens_on_Hf": 0.52}}, "Si_O_Si_bridges": 43, "oxygens_on_one_Si": 10, "O_O_bonds": 0}, "structure_from_the_learned_potentials": {"cell_angstrom": [10.5, 10.5, 30.0], "elements": "O O Si Si Si O O O Si O O Si O O Si O Si O Si Si O O O O O Si O Si O O O O Si O Si Si O O Si O O O O Si O O O O O O Si O O Si O O O O O O Si O Si O Si Si O O O Si Si O O O O O O O Hf O O Hf O Hf O Hf Hf O Hf O Hf Hf O O Hf O O O Hf O O O O O O Hf O O Hf O O Hf O O Hf O Hf O Hf O Hf Hf Hf O Hf O Hf O O O Hf O O O O O O O O O Hf O O Hf Nb O O O Nb O O Nb Nb Nb O O O O O Ba Ba O Nb O O O O O O", "tags": "1110001110011001101110100001111000000010001001111010111100111110101110002211112111212211122112112221222112211121111121111221221112121211221111121111111111111111111111111", "positions_angstrom": [[3.762, 0.577, 10.146], [9.442, 0.757, 10.743], [0.716, 6.111, 10.951], [5.177, 0.056, 6.873], [10.236, 8.836, 7.259], [8.065, 0.122, 8.572], [1.657, 10.402, 10.855], [1.868, 9.671, 13.434], [8.946, 2.383, 14.91], [1.141, 4.42, 7.652], [4.697, 5.555, 5.692], [1.35, 3.148, 11.409], [3.557, 0.924, 12.702], [2.021, 5.082, 5.288], [1.091, 3.98, 6.086], [2.877, 4.358, 14.656], [3.299, 7.251, 12.483], [6.965, 6.523, 6.836], [9.035, 10.033, 9.723], [4.792, 4.134, 9.341], [1.084, 6.324, 9.385], [5.476, 10.496, 8.436], [8.024, 6.787, 9.209], [4.266, 1.364, 6.474], [8.49, 2.088, 6.843], [3.159, 6.142, 5.818], [2.283, 10.496, 5.502], [5.27, 1.011, 9.7], [0.524, 4.514, 11.225], [1.654, 2.406, 10.017], [5.673, 4.655, 10.601], [9.384, 10.019, 6.463], [2.674, 8.983, 6.016], [4.204, 9.258, 6.593], [2.622, 1.268, 6.486], [8.585, 3.684, 6.499], [8.774, 4.814, 7.68], [2.877, 6.382, 7.405], [2.268, 0.942, 9.682], [6.706, 0.15, 6.266], [2.934, 7.616, 5.134], [1.292, 8.655, 6.847], [9.85, 10.083, 13.011], [8.154, 0.487, 6.994], [1.854, 2.555, 5.907], [8.308, 8.928, 10.682], [3.246, 4.699, 9.352], [8.941, 1.156, 15.972], [2.734, 3.488, 12.176], [9.471, 7.399, 7.066], [6.281, 4.002, 14.494], [7.084, 4.106, 5.908], [7.18, 6.735, 11.646], [9.852, 1.021, 12.309], [6.305, 0.88, 10.863], [4.609, 6.38, 12.132], [10.009, 3.853, 5.653], [5.543, 4.683, 8.056], [3.657, 8.772, 11.956], [9.782, 6.792, 11.19], [8.349, 7.311, 10.677], [6.569, 4.752, 13.072], [2.708, 10.106, 12.134], [2.164, 1.002, 8.046], [5.982, 5.632, 11.831], [2.068, 5.464, 8.468], [0.614, 2.05, 12.362], [4.937, 2.546, 9.229], [6.073, 5.185, 15.537], [8.352, 6.4, 7.698], [6.032, 5.204, 6.582], [10.206, 9.215, 8.839], [9.302, 3.32, 23.221], [1.796, 10.18, 22.603], [9.911, 1.788, 21.325], [3.785, 1.495, 17.722], [8.186, 9.679, 17.86], [1.946, 1.78, 21.106], [3.239, 8.581, 23.051], [2.372, 10.349, 19.603], [7.46, 4.5, 21.093], [8.816, 8.669, 19.451], [9.881, 8.664, 24.866], [5.677, 3.649, 21.687], [1.827, 1.586, 24.528], [3.008, 1.544, 22.865], [2.785, 0.36, 16.458], [4.96, 5.7, 21.924], [5.776, 5.957, 17.419], [4.056, 3.362, 23.017], [8.614, 1.401, 23.017], [0.56, 0.097, 20.838], [0.022, 8.633, 20.746], [6.738, 4.737, 23.762], [5.867, 10.411, 21.908], [1.331, 7.143, 15.926], [9.693, 7.014, 22.98], [7.14, 7.727, 24.792], [5.864, 6.601, 23.841], [1.931, 3.297, 19.08], [9.807, 10.156, 22.726], [1.432, 3.536, 22.728], [1.908, 8.632, 24.681], [6.821, 1.933, 22.123], [1.048, 9.855, 15.995], [0.554, 6.907, 24.441], [1.65, 6.796, 22.742], [9.347, 5.838, 16.99], [5.961, 7.377, 20.79], [4.671, 6.639, 19.213], [1.82, 5.011, 24.75], [3.38, 1.81, 19.562], [7.541, 3.164, 15.007], [8.836, 1.85, 13.336], [0.435, 3.262, 17.3], [6.007, 8.416, 14.288], [8.647, 5.224, 22.982], [7.432, 7.019, 19.458], [0.589, 3.402, 20.789], [3.032, 7.008, 14.048], [0.908, 6.824, 20.839], [2.951, 5.157, 23.042], [0.439, 3.369, 24.422], [2.802, 8.056, 21.156], [8.31, 8.524, 23.388], [9.823, 1.404, 24.709], [3.381, 8.64, 19.273], [10.053, 5.083, 21.318], [9.901, 6.603, 19.391], [7.307, 10.317, 23.385], [3.16, 5.044, 19.052], [9.843, 5.195, 24.762], [4.263, 7.014, 16.178], [5.324, 8.372, 22.604], [7.35, 6.887, 22.349], [9.283, 9.059, 15.528], [3.869, 6.747, 24.103], [4.235, 0.005, 23.289], [9.859, 3.659, 18.964], [4.575, 1.364, 21.146], [8.418, 5.108, 19.43], [4.463, 3.68, 19.97], [4.522, 10.426, 15.379], [0.615, 10.254, 24.315], [3.324, 2.578, 13.741], [3.994, 4.919, 17.236], [5.102, 9.19, 20.178], [10.405, 7.342, 13.718], [0.28, 8.964, 14.312], [6.482, 7.842, 16.929], [1.544, 4.997, 17.186], [2.811, 5.89, 15.644], [0.33, 6.723, 17.507], [5.157, 8.674, 15.862], [1.963, 6.733, 11.734], [7.536, 9.169, 21.051], [3.586, 9.146, 17.35], [2.21, 5.104, 20.949], [9.963, 0.098, 19.179], [6.36, 0.281, 13.162], [8.125, 6.828, 14.696], [1.986, 6.892, 18.981], [9.818, 10.328, 17.089], [0.855, 1.362, 17.361], [10.423, 8.501, 17.874], [6.99, 4.645, 18.205], [2.353, 1.798, 15.041], [10.126, 3.342, 15.452], [5.147, 2.86, 14.186]]}, "structure_after_r2SCAN": {"cell_angstrom": [10.5, 10.5, 30.0], "elements": "O O Si Si Si O O O Si O O Si O O Si O Si O Si Si O O O O O Si O Si O O O O Si O Si Si O O Si O O O O Si O O O O O O Si O O Si O O O O O O Si O Si O Si Si O O O Si Si O O O O O O O Hf O O Hf O Hf O Hf Hf O Hf O Hf Hf O O Hf O O O Hf O O O O O O Hf O O Hf O O Hf O O Hf O Hf O Hf O Hf Hf Hf O Hf O Hf O O O Hf O O O O O O O O O Hf O O Hf Nb O O O Nb O O Nb Nb Nb O O O O O Ba Ba O Nb O O O O O O", "tags": "1110001110011001101110100001111000000010001001111010111100111110101110002211112111212211122112112221222112211121111121111221221112121211221111121111111111111111111111111", "positions_angstrom": [[3.72, 0.577, 10.147], [9.341, 0.76, 10.731], [0.61, 6.068, 10.915], [5.177, 0.056, 6.873], [10.236, 8.836, 7.259], [8.065, 0.122, 8.572], [1.574, 10.355, 10.827], [1.497, 9.608, 13.449], [8.608, 2.422, 14.884], [1.141, 4.42, 7.652], [4.697, 5.555, 5.692], [1.187, 3.105, 11.399], [3.272, 0.874, 12.769], [2.021, 5.082, 5.288], [1.091, 3.98, 6.086], [2.438, 4.242, 14.755], [3.119, 7.197, 12.545], [6.965, 6.523, 6.836], [9.007, 10.007, 9.722], [4.776, 4.119, 9.326], [1.085, 6.328, 9.387], [5.476, 10.496, 8.436], [7.954, 6.766, 9.198], [4.266, 1.364, 6.474], [8.49, 2.088, 6.843], [3.159, 6.142, 5.818], [2.283, 10.496, 5.502], [5.232, 0.991, 9.712], [0.388, 4.471, 11.137], [1.572, 2.348, 10.041], [5.608, 4.652, 10.613], [9.384, 10.019, 6.463], [2.674, 8.983, 6.016], [4.204, 9.258, 6.593], [2.622, 1.268, 6.486], [8.585, 3.684, 6.499], [8.774, 4.814, 7.68], [2.877, 6.382, 7.405], [2.227, 0.906, 9.688], [6.706, 0.15, 6.266], [2.934, 7.616, 5.134], [1.292, 8.655, 6.847], [9.492, 10.18, 13.057], [8.154, 0.487, 6.994], [1.854, 2.555, 5.907], [8.263, 8.899, 10.66], [3.226, 4.669, 9.339], [8.504, 1.17, 15.927], [2.532, 3.47, 12.227], [9.471, 7.399, 7.066], [5.93, 4.026, 14.531], [7.084, 4.106, 5.908], [7.065, 6.73, 11.651], [9.578, 1.096, 12.31], [6.222, 0.819, 10.915], [4.449, 6.42, 12.07], [10.009, 3.853, 5.653], [5.543, 4.683, 8.056], [3.432, 8.752, 12.113], [9.682, 6.743, 11.159], [8.255, 7.283, 10.673], [6.277, 4.814, 13.142], [2.436, 10.049, 12.219], [2.164, 1.002, 8.046], [5.827, 5.66, 11.825], [2.068, 5.464, 8.468], [0.394, 2.059, 12.368], [4.951, 2.535, 9.236], [5.602, 5.17, 15.589], [8.352, 6.4, 7.698], [6.032, 5.204, 6.582], [10.206, 9.215, 8.839], [8.712, 3.24, 23.258], [1.207, 10.101, 22.639], [9.33, 1.704, 21.356], [3.256, 1.491, 17.774], [7.652, 9.744, 17.872], [1.362, 1.708, 21.146], [2.649, 8.501, 23.088], [1.81, 10.284, 19.641], [6.87, 4.42, 21.146], [8.222, 8.625, 19.409], [9.291, 8.585, 24.903], [5.087, 3.564, 21.736], [1.237, 1.506, 24.564], [2.418, 1.465, 22.901], [2.355, 0.317, 16.493], [4.376, 5.629, 21.973], [5.318, 5.906, 17.5], [3.466, 3.283, 23.054], [8.024, 1.322, 23.054], [-0.023, 0.016, 20.872], [-0.6, 8.55, 20.73], [6.148, 4.657, 23.799], [5.281, 10.338, 21.95], [0.946, 7.032, 15.933], [9.103, 6.935, 23.017], [6.55, 7.648, 24.829], [5.274, 6.521, 23.878], [1.374, 3.215, 19.125], [9.218, 10.076, 22.763], [0.842, 3.457, 22.765], [1.318, 8.553, 24.718], [6.233, 1.858, 22.167], [0.603, 9.791, 16.066], [-0.036, 6.827, 24.478], [1.061, 6.717, 22.779], [8.974, 5.698, 16.903], [5.395, 7.299, 20.835], [4.138, 6.556, 19.271], [1.23, 4.932, 24.787], [2.814, 1.76, 19.61], [7.24, 3.26, 15.023], [8.549, 1.967, 13.288], [-0.058, 3.244, 17.366], [5.553, 8.36, 14.377], [8.057, 5.145, 23.019], [6.899, 6.934, 19.502], [0.016, 3.324, 20.82], [2.858, 6.856, 14.098], [0.338, 6.764, 20.857], [2.361, 5.078, 23.079], [-0.151, 3.289, 24.459], [2.208, 7.996, 21.194], [7.72, 8.444, 23.424], [9.233, 1.324, 24.746], [2.819, 8.591, 19.312], [9.453, 5.005, 21.349], [9.409, 6.459, 19.349], [6.717, 10.238, 23.422], [2.608, 4.996, 19.064], [9.254, 5.115, 24.799], [3.795, 7.012, 16.345], [4.734, 8.293, 22.641], [6.765, 6.82, 22.386], [8.802, 9.112, 15.491], [3.279, 6.668, 24.139], [3.645, -0.075, 23.326], [9.302, 3.563, 19.012], [3.99, 1.298, 21.204], [7.889, 5.014, 19.52], [3.884, 3.616, 20.021], [4.144, 10.398, 15.486], [0.025, 10.174, 24.352], [2.997, 2.532, 13.808], [3.548, 4.846, 17.29], [4.53, 9.115, 20.236], [9.958, 7.392, 13.741], [-0.145, 9.004, 14.328], [6.091, 7.763, 16.991], [1.11, 4.945, 17.323], [2.437, 5.811, 15.697], [-0.137, 6.671, 17.497], [4.746, 8.636, 15.964], [1.78, 6.688, 11.806], [6.964, 9.115, 21.047], [3.142, 9.135, 17.425], [1.619, 5.043, 20.953], [9.498, 0.055, 19.156], [6.018, 0.233, 13.216], [7.702, 6.819, 14.76], [1.454, 6.884, 19.002], [9.334, 10.331, 17.086], [0.343, 1.34, 17.359], [9.784, 8.416, 17.821], [6.514, 4.555, 18.242], [1.967, 1.68, 15.022], [9.82, 3.316, 15.446], [4.828, 2.852, 14.234]]}, "run_times": ["melt and quench of 2 cells with the learned potential PET-MAD, 64 runs (169 atoms): 2,236 to 5,344 s each on 4 vCPUs (AMD EPYC, Intel Xeon).", "r²SCAN relaxation, 127 runs (169 atoms): 127 to 1,087 s each on 16 vCPUs (AMD EPYC, Intel Xeon).", "HSE06 single point, 4 runs (169 atoms): 777 to 958 s each on 16 vCPUs (Intel Xeon)."]}